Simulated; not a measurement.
{"formula": "Si3H", "space_group": "R-3m", "property": "orbital make-up of the electronic states", "method": {"name": "r²SCAN+rVV10, with Löwdin's projections of the states", "program": "our DFT code", "known_error": "In our tests on 61 crystals, our DFT code and VASP agreed within 0.05 eV on a centre and 1 point on a share nine times in ten, but another choice of orbitals often changes a share by 10 to 60% of itself, and typically moves a centre by 0.1 eV, or by 0.3 for an early metal's d and 0.7 for a metal's p."}, "notes": ["Our DFT code projects the states on free atoms' orbitals, made orthogonal by Löwdin's method, and our own script averages over energy, so counts and shares are approximate.", "A shell's centre is the mean energy of the middle 80% of its filled states, over all its element's atoms, and its marks are the means around their 10% and 90% points. Its count includes its share of the bonds, so a formally empty shell has one too.", "Energies are from the valence-band top, and states are counted down to −12 eV, or −17 for Si 3p. A shell may have gaps between its marks, so its centre is a mean and needn't be a level. Weight in a distant band can pull a mark far out, and the centre too.", "The shares of the highest filled and the lowest empty state are means over any states that are degenerate with them. Those within 0.3 eV can differ, since a flatter band nearby can outweigh that state."], "caution": "Some of these results are doubtful; see the notes after them.", "structure": {"cell": {"a": 3.84, "c": 33.631}, "sites": [["Si", "6c", 0, 0, 0.0844], ["Si", "6c", 0, 0, 0.1548], ["Si", "6c", 0, 0, 0.2716], ["H", "6c", 0, 0, 0.3159]], "relaxed_in": "r²SCAN+rVV10", "starting_structure": "a calculated one from the Materials Project"}, "values": {"filled_shells": {"Si 3p": {"electrons_per_atom": 2.8, "centre_eV": -3.66, "lower_mark_eV": -8.4, "upper_mark_eV": -1.5}, "H 1s": {"electrons_per_atom": 1.1, "centre_eV": -5.17, "lower_mark_eV": -9.2, "upper_mark_eV": -2.4}}, "shares_within_0.3_eV_of_the_valence_band_top_percent": {"Si 3p": 97, "the rest": 3}, "shares_within_0.3_eV_of_the_conduction_band_bottom_percent": {"Si 3p": 50, "H 1s": 1, "the rest": 49}, "shares_of_the_highest_filled_state_percent": {"Si 3p": 97, "the rest": 3}, "shares_of_the_lowest_empty_state_percent": {"Si 3p": 49, "the rest": 51}}, "ground_state": {"method": "r²SCAN+rVV10", "program": "our DFT code", "energy_above_hull_meV_per_atom": 37, "magnetic_order": "none"}, "notes_on_the_results": {"notes": ["The rest of the states lies in shells that aren't named, such as most elements' outer s, or in no orbital, as between the atoms. At the conduction-band bottom it is so large that the named shells are a poor description.", "The remaining notes are on the crystal's structure and ground state.", "At its size, the gap in r²SCAN+rVV10 is typically 20 to 40% too narrow, by our tests, and can be under half the real one."]}, "run_times": {"this_property": ["Our DFT code, r²SCAN+rVV10 single point with density of states (8 atoms, 8×8×8 k-mesh, 17×17×17 k-mesh for the density of states): 16 s on 16 vCPUs (Intel Xeon)."]}}